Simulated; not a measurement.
{"formula": "Sr2Pd6InSb", "space_group": "C2/m", "property": "relaxed structure and formation energy", "method": {"name": "r²SCAN", "program": "dft", "known_error": "On alloys and other crystals with few anions or none in our tests, it missed measured formation enthalpies by 0.05 eV per atom and volumes by 1.5% on average. Its competing phases and elements may have used any of our builds. Put on one zero, their energies agreed within 0.13 meV per atom in nine of ten, but about one magnetic run in fifty ended in another state."}, "notes": ["A learned potential took the relaxation's first steps, and DFT finished it. No distortion of lower symmetry was looked for, except any that an order of spins or orbitals brings, so the crystal may be unstable against one.", "The values with spin–orbit coupling rest on a further run, with no atom moved. All the others leave it out.", "The hull is built from a list of measured and predicted phases of these elements, in the same method. Most of those were relaxed by a learned potential and then loosely by DFT, which in a few left the potential's cell as it was.", "In our tests the cohesive energies of 22 transition metals missed by 0.4 eV per atom on average, and a compound carries its elements' errors in proportion.", "The states at the Fermi level are averaged over about 0.1 eV.", "A label such as Pd1 counts that element's sites, in the structure's order.", "Our list of phases has no other structure of this formula, so none was compared."], "values": {"formation_energy_eV_per_atom": -0.605, "energy_above_hull_meV_per_atom": 104, "cohesive_energy_eV_per_atom": 3.92, "band_gap_eV": 0.0, "states_at_fermi_level_per_eV_per_atom": 0.46, "unenhanced_sommerfeld_coefficient_mJ_per_K2_per_mol_of_atoms": 1.08, "density_g_per_cm3": 7.68, "volume_Å3_per_atom": 22.71, "magnetic_order": "none", "formation_energy_with_spin_orbit_eV_per_atom": -0.601, "band_gap_with_spin_orbit_eV": 0.0, "states_at_fermi_level_with_spin_orbit_per_eV_per_atom": 0.46, "dimensions_of_bonding": 3, "is_polar": false, "nearest_neighbours_Å": {"Pd–Sb": 2.61, "Pd–In": 2.66, "Sr–Pd": 3.28}, "neighbours": {"Sr": "11 Pd at 3.28 to 3.64 Å, 2 In at 3.61 Å and 2 Sb at 3.63 Å", "Pd1": "1 Sb at 2.65 Å, 1 In at 2.67 Å, 6 Pd (2 at 2.71, 2 at 2.76 and 2 at 3.27 Å) and 3 Sr (2 at 3.28 and 1 at 3.38 Å)", "Pd2": "1 Sb at 2.61 Å, 1 In at 2.66 Å, 4 Pd (1 at 2.71, 2 at 2.76 and 1 at 2.85 Å) and 4 Sr at 3.29 to 3.64 Å", "In": "6 Pd (4 at 2.66 and 2 at 2.67 Å) and 4 Sr at 3.61 Å", "Sb": "6 Pd (4 at 2.61 and 2 at 2.65 Å) and 4 Sr at 3.63 Å"}, "lowest_mixture_of_other_formulas": [{"formula": "SrPd2Sb", "space_group": "Pna2_1", "share_of_atoms": 0.4, "formation_energy_eV_per_atom": -0.852, "structure_is_by_analogy": true}, {"formula": "Pd2In", "space_group": "Pnma", "share_of_atoms": 0.3, "formation_energy_eV_per_atom": -0.566, "structure_is_from": "the Materials Project"}, {"formula": "SrPd2", "space_group": "Fd-3m", "share_of_atoms": 0.3, "formation_energy_eV_per_atom": -0.661, "structure_is_from": "the Materials Project"}], "energy_above_that_mixture_meV_per_atom": 104}, "structure": {"cell": {"a": 12.593, "b": 5.603, "c": 9.08, "beta": 134.86}, "sites": [["Sr", "4i", 0.4657, 0, 0.2145], ["Pd", "4i", 0.1558, 0, 0.404], ["Pd", "8j", 0.2453, 0.2539, 0.7366], ["In", "2a", 0, 0, 0], ["Sb", "2c", 0, 0, 0.5]], "relaxed_in": "r²SCAN", "before_relaxation": {"source": "a calculated one from the Alexandria database", "space_group": "C2/m", "cell": {"a": 12.571, "b": 5.69, "c": 9.014, "beta": 134.2}, "sites": [["Sr", "4i", 0.472, 0, 0.22], ["Pd", "4i", 0.1614, 0, 0.4097], ["Pd", "8j", 0.2444, 0.2539, 0.7432], ["In", "2a", 0, 0, 0], ["Sb", "2c", 0, 0, 0.5]]}}, "notes_on_the_results": {"notes": ["The formation energy is relative to fcc Sr (ferromagnetic in r²SCAN, unlike the real metal; the moments lower that metal by about 8 meV per Sr atom), fcc Pd (ferromagnetic in r²SCAN, unlike the real metal; the moments lower that metal by about 10 meV per Pd atom), tetragonal In and rhombohedral Sb.", "No lower state came from starting with parallel spins."]}, "run_times": {"relaxation_and_ground_state": ["The learned potential PET-MAD, first guess at the structure, which DFT may not use (10 atoms): 13 s on 4 vCPUs (AMD EPYC).", "r²SCAN single point, 2 runs (10 atoms): 17 s (160 k-points, light settings) and 22 s (45 k-points, spin-polarised) on 4 vCPUs (Intel Xeon).", "r²SCAN single point, 3 runs (10 atoms): from 9 s (160 k-points, spin-polarised, light settings) to 18 s (384 k-points) on 16 vCPUs (Intel Xeon), summing to 42 s.", "r²SCAN relaxation (10 atoms, 180 k-points, 6 steps): 12 s on 16 vCPUs (Intel Xeon).", "r²SCAN single point with band energies (10 atoms, 245 k-points, bands at 276 k-points): 21 s on 16 vCPUs (Intel Xeon).", "r²SCAN single point with density of states (10 atoms, 100 k-points, 800-point k-mesh for the density of states): 9 s on 16 vCPUs (Intel Xeon).", "r²SCAN+SOC single point with density of states (10 atoms, 100 k-points, 800-point k-mesh for the density of states): 73 s on 16 vCPUs (Intel Xeon).", "Together these used 45 vCPU-minutes."]}}